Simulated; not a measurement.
{"formula": "Ga2Se3", "space_group": "I4_1md", "property": "dielectric response", "method": {"name": "r²SCAN perturbation theory for the field, and r²SCAN+rVV10 finite displacements for the vibrations, at 0 K", "program": "dft", "known_error": "In our tests against measurements, in r²SCAN, electronic permittivities of main-group and closed-shell compounds were typically 4% too high (65 crystals), and static ones under 20 were 4% off (85, mostly measured at room temperature)."}, "notes": ["The indices and the reflectance, at normal incidence, hold well below the gap and above the vibrations, and the polarisability is by Clausius and Mossotti's relation. A single permittivity is a mean over directions, and the single index and the reflectance follow from the mean electronic permittivity. The principal indices are listed lowest first, and the birefringence is their spread.", "Tensors have x along a and y in the plane of a and b, and a Born tensor is that of the atom at its site's listed position, with a row for each direction of the field. An element's sites are numbered in the structure's order.", "The listed frequencies are harmonic, at Γ and transverse, with each degenerate set given once. Stability away from Γ wasn't calculated.", "The static permittivity is for a cell that keeps its shape, so it leaves out any part from a piezoelectric strain.", "The remaining notes are on the crystal's structure and ground state.", "The gap in r²SCAN+rVV10 is typically 20 to 30% too narrow, by our tests."], "caution": "The crystal's structure or ground state is in some doubt; see the notes after the results.", "values": {"static_permittivity": 8.11, "electronic_permittivity": 5.59, "ionic_permittivity": 2.52, "refractive_index": 2.36, "principal_refractive_indices": [2.314, 2.389, 2.389], "birefringence": 0.075, "reflectance_below_the_gap": 0.164, "electronic_polarisability_Å3_per_formula_unit": 19.8, "static_permittivity_tensor": [[8.53, 0, 0], [0, 8.53, 0], [0, 0, 7.28]], "electronic_permittivity_tensor": [[5.71, 0, 0], [0, 5.71, 0], [0, 0, 5.35]], "born_charges_e": [{"site": "Ga", "mean": 2.38, "tensor": [[1.56, 0, 0], [0, 3.34, 0.24], [0, 0.76, 2.24]]}, {"site": "Se1", "mean": -1.47, "tensor": [[-2.67, 0, 0], [0, -0.63, 0], [0, 0, -1.12]]}, {"site": "Se2", "mean": -1.64, "tensor": [[-1.81, 0, 0], [0, -1.43, -0.63], [0, -0.57, -1.68]]}], "infrared_active_frequencies_cm-1": [51, 65, 85, 127, 186, 187, 214, 230, 240, 277, 307], "permittivity_that_each_adds": [0.21, 0.1, 0.03, 0.15, 0.03, 0.52, 0.73, 0.4, 0.01, 0.29, 0.06], "other_optical_frequencies_cm-1": [53, 81, 95, 168, 184, 188, 213, 255, 290], "highest_polar_longitudinal_frequency_cm-1": 315}, "measured": ["Measured on Ga2Se3 (phase not stated): electronic permittivity 8.9.", "Measured on Ga2Se3 (F-43m): refractive index 2.7 (Wemple-DiDomenico fit to the index from reflectance below the gap)."], "structure": {"cell": {"a": 7.072, "c": 10.95}, "sites": [["Ga", "8b", 0, 0.2328, 0], ["Se", "4a", 0, 0, 0.6212], ["Se", "8b", 0, 0.2454, 0.22]], "relaxed_in": "r²SCAN+rVV10", "starting_structure": "a calculated one from the Open Quantum Materials Database"}, "ground_state": {"method": "r²SCAN+rVV10", "program": "dft", "energy_above_hull_meV_per_atom": 27, "magnetic_order": "none"}, "notes_on_the_results": {"notes": ["Of the 2.52 that the ions add to the mean permittivity, 0.73 comes from the vibration at 214 cm⁻¹ (kinetic energy 67% Se and 33% Ga), 0.52 from that at 187 cm⁻¹ (75% Se and 25% Ga) and 0.40 from that at 230 cm⁻¹ (59% Se and 41% Ga). The lowest vibration that adds 0.1 or more is at 51 cm⁻¹ (92% Se), and adds 0.21. The polar vibrations' mean frequency, weighted by what each adds and taken over inverse squares, is 126 cm⁻¹.", "The lowest optical vibration's kinetic energy is 92% Se, and the highest one's 74% Ga and 26% Se.", "The remaining notes are on the crystal's structure and ground state.", "The crystal lies 27 meV per atom above another structure of this formula, a measured one (COD 2020137) in space group Cc."]}, "run_times": {"this_property": ["r²SCAN+rVV10 finite-difference Γ-point phonons with their ground state (10 atoms, 75 k-points): 52 s on 16 vCPUs (AMD EPYC).", "r²SCAN DFPT permittivity and Born charges with their ground state (10 atoms, 75 k-points, further k-points of its own for the field's response): 41 s on 16 vCPUs (AMD EPYC).", "Together these used 25 vCPU-minutes."]}}